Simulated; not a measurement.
{"formula": "PbZrO3", "space_group": "Pbam", "property": "vacancy", "of": {"defect": "Pb vacancy", "site": ["Pb", "4g", 0.2027, 0.1302, 0], "charge": 0}, "method": {"name": "r²SCAN supercell, relaxed in a fixed cell", "program": "dft", "known_error": "In 25 pure metals the vacancy's energy was 0.3 eV from the measured one on average and up to 1.1 eV off, and five vacancies other than O's in compounds with a gap were 0.2 to 1.1 eV too low; no alloy or metallic compound was checked, and of magnetic compounds only two oxides, whose O vacancies were 0.3 and 0.9 eV too high."}, "notes": ["It is in a supercell of 80 atoms that repeats every 10.1 Å.", "In the compound the chemical potential of Pb is at most its element's, and wherever it is lower, the vacancy costs less by as much.", "Only the neutral defect was calculated, though in a crystal with a gap a charged one may cost less.", "An element's sites are numbered in the order in which the structure lists them.", "The values leave out spin–orbit coupling.", "The remaining notes are on the crystal's structure and ground state.", "The gap in r²SCAN is typically 20 to 30% too narrow, by our tests.", "With spin–orbit coupling a gap in r²SCAN is usually too narrow, so it needn't be nearer the real one than the gap without."], "caution": "Some of these results are doubtful; see the notes after them.", "values": {"formation_energy_with_its_atom_put_in_its_element_eV": 4.38, "element_as": "fcc Pb (space group Fm-3m)", "change_of_net_moment_muB": 0.0}, "structure": {"cell": {"a": 5.917, "b": 11.825, "c": 8.221}, "sites": [["Pb", "4g", 0.2027, 0.1302, 0], ["Pb", "4h", 0.1936, 0.1243, 0.5], ["Zr", "8i", 0.2397, 0.3762, 0.2504], ["O", "4e", 0, 0, 0.2964], ["O", "4f", 0, 0.5, 0.269], ["O", "4g", 0.1987, 0.9031, 0], ["O", "4h", 0.2233, 0.8444, 0.5], ["O", "8i", 0.0328, 0.2383, 0.2205]], "relaxed_in": "r²SCAN", "starting_structure": "a measured one from the Crystallography Open Database"}, "ground_state": {"method": "r²SCAN", "program": "dft", "energy_above_hull_meV_per_atom": 34, "magnetic_order": "none"}, "notes_on_the_results": {"notes": ["Of the sites that DFT relaxed, the cheapest is Pb1. With no atom moved, it would take 5.75 eV in a run without spin, and perhaps far less with spin. In the unrelaxed cell, electrons or holes crowd the bands, for which our own rough estimate has taken 0.13 eV off. Without such corrections, relaxing gains 1.50 eV.", "Relaxing moves the nearest atoms: 4 O by 0.03 to 0.44 Å outwards. The distances that shorten by 0.4 Å or more, to under 3.6 Å, are 1 O–Pb from 2.69 to 2.09 Å, 2 O–Pb from 3.01 to 2.56 Å, 2 O–Pb from 3.08 to 2.68 Å and 1 O–O from 3.62 to 3.19 Å.", "The crystal's gap in r²SCAN is 3.27 eV, and the vacancy leaves 2.0 empty states in it, about 0.9 eV above the valence band.", "Many real oxides, nitrides and halides trap a hole on one or two anions beside a cation's vacancy, and a functional without exact exchange tends to spread it. So such a vacancy's empty levels may lie much deeper in the gap, and nothing here shows that it is a shallow acceptor.", "A learned potential (PET-OMat) gave DFT its first guesses, and found no other low minimum by pushing the atoms around this vacancy. From the undistorted crystal, DFT reached the same energy. Eight further starting structures for DFT had a new bond between two of the vacancy's anions. Those gave no clearly lower form. Also relaxed: Pb2 from its first guess, 0.03 eV higher (its largest move is O's 0.25 Å); Pb2 from a starting structure with bonded anions, 0.65 eV higher (its largest move is O's 2.37 Å and its shortest new contact is O–O at 1.49 Å); Pb2 from a starting structure with bonded anions, 0.71 eV higher (its largest move is O's 1.56 Å and its shortest new contact is O–O at 1.49 Å); Pb2 from a starting structure with bonded anions, 0.75 eV higher; Pb1 from a starting structure with bonded anions, 0.88 eV higher; Pb1 from a starting structure with bonded anions, 1.01 eV higher; Pb1 from a starting structure with bonded anions, 1.06 eV higher; Pb2 from a starting structure with bonded anions, 1.32 eV higher.", "The remaining notes are on the crystal's structure and ground state.", "The ground state's band edges weren't searched for again with spin–orbit coupling, so its gap with that may be too wide."]}, "run_times": {"this_property": ["The learned potential PET-OMat, relaxations of a supercell with a vacancy (79 atoms, 2 defect positions): 63 s on 16 vCPUs (Intel Xeon).", "r²SCAN relaxation in a fixed cell, 12 runs (8 k-points): from 35 s (79 atoms, 5 steps) to 1.9 min (79 atoms, 14 steps) on 16 vCPUs (AMD EPYC), summing to 17 min.", "r²SCAN single point, 26 runs (79 atoms): from 25 s (8 k-points) to 81 s (8 k-points, spin-polarised) on 16 vCPUs (AMD EPYC), summing to 22 min.", "r²SCAN single point, 2 runs (40 atoms): 22 s (16 k-points) and 38 s (32 k-points) on 4 vCPUs (Intel Xeon 6975P-C).", "Together these used 11 vCPU-hours.", "Its runs, timed or not, include those on the perfect crystal, but not any shared ones behind its element's energy."]}}